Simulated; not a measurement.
{"material": "amorphous Hf₅₀Al₂₄La₁₇Sr₉ oxynitride with 20% N", "family": "amorphous high-κ oxides", "design": {"base": "Hf", "second": "Al", "second_percent": 24, "third": "La", "third_percent": 17, "fourth": "Sr", "fourth_percent": 9, "nitrogen": 20}, "nominal_atomic_percent": {"Al": 9.41, "Hf": 19.61, "La": 6.67, "N": 12.16, "O": 48.63, "Sr": 3.53}, "method": "One cell of this glass, which learned potentials quenched from the melt and DFT then relaxed. One cell's values scatter about the glass's. Springs kept the hot anions from pairing. So fast a quench leaves more disorder than a real glass has, and the composition may really crystallise or unmix. VASP then calculated the cells in r²SCAN+rVV10 at one k-point, without spin. A cell counts as relaxed if no force is over 0.15 eV/Å. A learned potential proposes how the ions follow a strain or a field, and directions in which it slides are pinned. That can leave one cell's modulus a fifth too high. The moduli are Voigt's averages, an upper bound. Neighbours are counted within 1.32 times the cation's usual distance to its three nearest anions, and their means are over the cations. The mean bond length averages each kind of bond's median. The formation energy is from the elements' crystals and molecules, whose runs had their own cutoff and k-meshes, with no correction. The electrons' responses are plain r²SCAN's. The spectrum is of independent electrons on a finer mesh, with the empty bands raised by HSE06's shift. Tauc's line is fitted where α is 30,000 to 200,000 per cm, and no gap is given where it ends well below the cells' lowest transitions. The index is at 633 nm, from ε∞ in a finite field, with that spectrum's dispersion.", "check_against_measurements": {"summary": "Against measurements on dense films and bulk glasses of oxides and oxynitrides, this method's mean error, and its root-mean-square error in a change, were: density 1% low and 5% (45 cases); Young's modulus 18% low and 21% (29 cases); index 1% high and 3% (34 cases); dielectric constant κ 3% low and 37% (76 cases); Tauc gap 13% low and 23% (31 cases, and 1 with no value). Over amorphous materials of all sorts, they were 1% high and 2% for 50 bond lengths, and 1% high and 13% for 53 coordination numbers. No formation energy or thermal conductivity was compared.", "properties": {"density": {"bar": "met", "least_change_taken_as_resolved": "12%"}, "Young's modulus": {"bar": "missed, with an error in a change of 21% (23% among films), against a bar of 11% and 64% for predicting no change", "least_change_taken_as_resolved": "26%"}, "refractive index": {"bar": "missed, with an error in a change of 4.1% among films, against a bar of 3.5% and 19% for predicting no change", "least_change_taken_as_resolved": "7%"}, "dielectric constant κ": {"bar": "missed, with an error in a change of 37% (45% among films), against a bar of 15% and 90% for predicting no change", "least_change_taken_as_resolved": "57%"}, "Tauc gap": {"bar": "missed, with an error in a change of 23%, against a bar of 9% and 39% for predicting no change", "least_change_taken_as_resolved": "26%"}, "mean bond length": {"bar": "missed, with an error in a change of 2.7% among films, against a bar of 2% and 22% for predicting no change", "least_change_taken_as_resolved": "4%"}, "mean coordination number": {"bar": "missed, with an error in a change of 13% (15% among films), against a bar of 10% and 69% for predicting no change", "least_change_taken_as_resolved": "17%"}}}, "atoms_in_the_cell": {"Al": 9, "Hf": 19, "La": 7, "N": 12, "O": 48, "Sr": 4}, "density_g_per_cm3": 7.325, "youngs_modulus_gpa": 131.697, "mean_coordination": 6.051, "mean_bond_length_angstrom": 2.237, "formation_energy_ev_per_atom": -3.176, "static_dielectric_constant": 20.352, "refractive_index": 2.113, "tauc_gap_ev": 3.696, "bulk_modulus_gpa": 110.593, "shear_modulus_gpa": 50.593, "electronic_dielectric_constant": 4.29, "hse06_gap_between_levels_at_gamma_ev": 3.977, "failures": [], "structure_from_the_learned_potential": {"cubic_cell_side_angstrom": 11.014, "positions_angstrom": {"Al": [[5.495, 7.193, 6.468], [1.272, 10.732, 4.218], [6.013, 10.447, 10.252], [4.041, 1.368, 4.71], [8.862, 4.787, 9.271], [3.529, 6.464, 8.1], [7.623, 8.768, 8.03], [0.829, 8.455, 2.085], [5.403, 7.574, 3.165]], "Hf": [[6.817, 2.867, 5.706], [3.902, 1.319, 10.474], [2.357, 4.105, 9.633], [3.126, 9.951, 7.013], [10.863, 10.985, 1.01], [0.619, 6.978, 7.702], [3.986, 2.041, 7.518], [8.245, 5.637, 6.453], [2.52, 4.345, 6.009], [2.771, 7.492, 5.169], [10.732, 3.299, 7.277], [4.99, 5.022, 4.348], [6.37, 3.336, 9.464], [9.931, 7.993, 4.66], [0.306, 5.379, 4.084], [9.613, 7.392, 10.731], [8.006, 9.315, 1.932], [1.111, 1.099, 9.047], [10.426, 10.431, 6.745]], "La": [[2.205, 2.885, 2.362], [10.368, 3.31, 0.426], [7.661, 5.116, 2.021], [9.647, 1.885, 3.769], [3.808, 10.244, 2.289], [3.112, 6.086, 1.571], [2.462, 8.878, 9.964]], "N": [[3.351, 0.35, 8.676], [10.631, 10.883, 4.864], [2.431, 7.966, 7.638], [4.243, 3.061, 5.499], [3.917, 5.977, 6.186], [2.004, 2.664, 7.479], [2.707, 4.976, 3.87], [0.504, 7.407, 3.478], [4.243, 3.15, 9.333], [5.322, 5.949, 2.344], [9.389, 6.047, 4.793], [9.358, 5.436, 10.874]], "O": [[8.374, 7.882, 9.321], [10.999, 4.087, 2.688], [7.61, 1.325, 4.762], [7.332, 7.551, 6.761], [4.44, 10.211, 10.995], [6.049, 1.289, 10.246], [8.411, 8.923, 3.895], [5.904, 6.959, 4.699], [2.053, 2.172, 10.532], [1.798, 4.458, 0.545], [5.158, 7.125, 8.225], [3.42, 6.017, 9.911], [1.256, 10.11, 2.545], [10.396, 1.336, 7.624], [10.387, 8.858, 1.09], [7.251, 5.086, 8.581], [9.893, 5.325, 7.813], [7.365, 10.218, 0.267], [8.571, 2.98, 1.957], [6.215, 2.248, 7.537], [6.49, 4.898, 5.949], [1.212, 6.278, 5.794], [1.953, 5.308, 7.962], [1.125, 10.384, 7.844], [5.142, 0.519, 3.662], [4.262, 0.421, 6.178], [10.493, 8.308, 6.606], [6.05, 9.099, 2.575], [6.404, 4.237, 0.179], [8.744, 3.486, 6.268], [0.507, 3.766, 5.471], [10.367, 0.956, 10.354], [1.467, 10.687, 10.731], [2.452, 1.032, 4.002], [9.113, 0.043, 2.105], [3.658, 7.985, 3.385], [0.329, 7.565, 9.598], [3.97, 1.568, 1.453], [8.066, 7.474, 1.163], [2.135, 9.561, 5.254], [6.343, 3.631, 3.716], [2.182, 8.106, 1.05], [8.509, 10.093, 7.225], [8.509, 3.052, 9.495], [4.512, 8.704, 6.071], [0.34, 1.585, 2.013], [6.355, 9.762, 8.717], [0.283, 3.477, 9.208]], "Sr": [[8.337, 0.754, 9.056], [6.171, 6.641, 10.265], [6.583, 10.149, 5.186], [6.489, 1.781, 1.979]]}}, "structure_relaxed_by_dft": {"cubic_cell_side_angstrom": 11.013, "positions_angstrom": {"Al": [[5.494, 7.181, 6.445], [1.264, 10.741, 4.227], [6.03, 10.442, 10.245], [4.045, 1.369, 4.712], [8.86, 4.798, 9.268], [3.534, 6.459, 8.083], [7.616, 8.763, 8.018], [0.818, 8.462, 2.104], [5.392, 7.589, 3.152]], "Hf": [[6.797, 2.885, 5.701], [3.906, 1.307, 10.489], [2.361, 4.095, 9.627], [3.137, 9.942, 7.008], [10.849, 10.981, 1.026], [0.615, 6.956, 7.703], [4.006, 2.017, 7.53], [8.236, 5.627, 6.461], [2.523, 4.322, 6.022], [2.735, 7.505, 5.17], [10.716, 3.298, 7.287], [4.974, 5.039, 4.334], [6.373, 3.335, 9.459], [9.919, 7.979, 4.677], [0.328, 5.371, 4.08], [9.601, 7.402, 10.729], [8.01, 9.313, 1.926], [1.117, 1.104, 9.054], [10.441, 10.43, 6.753]], "La": [[2.207, 2.865, 2.351], [10.359, 3.305, 0.423], [7.643, 5.123, 2.033], [9.647, 1.926, 3.788], [3.8, 10.247, 2.298], [3.096, 6.099, 1.539], [2.433, 8.887, 9.949]], "N": [[3.355, 0.336, 8.681], [10.622, 10.91, 4.873], [2.428, 7.954, 7.62], [4.259, 3.062, 5.498], [3.915, 5.967, 6.17], [2.013, 2.662, 7.489], [2.682, 4.963, 3.842], [0.528, 7.416, 3.514], [4.25, 3.13, 9.346], [5.301, 5.957, 2.335], [9.385, 6.035, 4.791], [9.373, 5.443, 10.872]], "O": [[8.364, 7.86, 9.302], [10.984, 4.078, 2.692], [7.595, 1.346, 4.75], [7.337, 7.551, 6.739], [4.462, 10.207, 11.006], [6.068, 1.287, 10.26], [8.42, 8.926, 3.889], [5.906, 6.966, 4.677], [2.067, 2.173, 10.534], [1.802, 4.445, 0.541], [5.165, 7.119, 8.205], [3.423, 6.018, 9.904], [1.24, 10.111, 2.562], [10.401, 1.334, 7.623], [10.369, 8.855, 1.113], [7.254, 5.087, 8.572], [9.902, 5.322, 7.822], [7.406, 10.18, 0.224], [8.568, 2.989, 1.968], [6.214, 2.252, 7.541], [6.475, 4.914, 5.951], [1.21, 6.254, 5.805], [1.964, 5.298, 7.959], [1.128, 10.376, 7.869], [5.14, 0.509, 3.67], [4.261, 0.415, 6.173], [10.518, 8.302, 6.609], [6.048, 9.108, 2.561], [6.42, 4.248, 0.17], [8.733, 3.49, 6.268], [0.5, 3.767, 5.482], [10.366, 0.948, 10.357], [1.49, 10.714, 10.765], [2.454, 1.03, 4.008], [9.09, 0.063, 2.101], [3.655, 7.997, 3.396], [0.311, 7.582, 9.586], [3.986, 1.584, 1.47], [8.059, 7.462, 1.161], [2.121, 9.567, 5.259], [6.34, 3.655, 3.715], [2.162, 8.119, 1.057], [8.521, 10.08, 7.223], [8.525, 3.061, 9.473], [4.514, 8.701, 6.068], [0.338, 1.581, 2.018], [6.352, 9.77, 8.696], [0.299, 3.459, 9.21]], "Sr": [[8.342, 0.756, 9.045], [6.165, 6.644, 10.249], [6.592, 10.15, 5.194], [6.517, 1.752, 2.003]]}}, "run_times": ["melt and quench on the learned potential PET-MAD-S 1.6 (with VASP's single points, to correct its pressure), 6 runs (97 to 100 atoms): 7,253 to 10,261 s each on 4 vCPUs (AMD EPYC).", "r²SCAN+rVV10 relaxation in VASP, 6 runs (97 to 100 atoms): 566 to 2,957 s each on 16 vCPUs (AMD EPYC, Intel Xeon).", "r²SCAN response to a field in VASP, 4 runs (99 to 100 atoms): 1,991 to 3,968 s each on 16 vCPUs (AMD EPYC, Intel Xeon).", "r²SCAN+rVV10 force constants in VASP, 4 runs (99 to 100 atoms): 1,004 to 2,205 s each on 16 vCPUs (AMD EPYC).", "r²SCAN+rVV10 elastic constants in VASP, 6 runs (97 to 100 atoms): 1,535 to 2,533 s each on 16 vCPUs (AMD EPYC, Intel Xeon).", "HSE06 levels in VASP, 4 runs (99 to 100 atoms): 190 to 528 s each on 16 vCPUs (AMD EPYC, Intel Xeon).", "r²SCAN optical spectrum in VASP, 4 runs (99 to 100 atoms): 684 to 1,411 s each on 16 vCPUs (AMD EPYC, Intel Xeon)."]}